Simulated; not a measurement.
{"formula": "LiBiPt2O4", "space_group": "P4/nmm", "property": "refractive index and optical absorption", "method": {"name": "r²SCAN with spin–orbit coupling, by independent particles, with the shift that would give HSE06's gap without the coupling, and without excitons, local fields or phonons", "program": "dft", "known_error": "In our tests it missed 15 measured gaps of compounds of Tl, Pb or Bi by 0.4 eV on average, mostly too low, and eight refractive indices were 4% too high."}, "notes": ["Each transition is smeared by 0.1 eV, which limits how well an onset is placed.", "The onsets share the error of HSE06's gap. We have no test on such crystals, and in our tests on nine compounds of Pd, Pt or Ir without moments, none an oxide, fluoride or chloride, HSE06 missed the measured gap by 0.3 eV on average, either way."], "caution": "The crystal's structure or ground state is in some doubt; see the notes after the results.", "values": {"refractive_index_at_long_wavelengths": 3.02, "electronic_permittivity": 9.11, "refractive_index_at_589_nm": 3.89, "refractive_index_at_589_nm_by_polarisation": {"across c": 4.05, "along c": 3.57}, "birefringence_at_long_wavelengths": 0.137, "birefringence_at_589_nm": 0.489, "abbe_number": null, "onset_of_direct_absorption_at_1_per_μm_eV": 1.88, "onset_above_band_gap_eV": 0.64, "onset_of_direct_absorption_at_10_per_μm_eV": 2.1, "direct_absorption_at_589_nm_per_μm": 10, "efficiency_of_an_ideal_solar_cell_0.5_μm_thick_by_direct_absorption_percent": 14.9}, "structure": {"origin_choice": 2, "cell": {"a": 6.912, "c": 4.355}, "sites": [["Li", "2a", 0.75, 0.25, 0], ["Bi", "2c", 0.25, 0.25, 0.0351], ["Pt", "4e", 0, 0, 0.5], ["O", "8i", 0.25, 0.523, 0.7407]], "relaxed_in": "r²SCAN", "starting_structure": "a calculated one from the Open Quantum Materials Database"}, "ground_state": {"method": "r²SCAN", "program": "dft", "energy_above_hull_meV_per_atom": 0, "magnetic_order": "none"}, "notes_on_the_results": {"notes": ["Every transition is moved up by 0.78 eV, which without the coupling would make the least direct gap 2.05 eV, as in HSE06. The coupling narrows r²SCAN's least direct gap by 0.21 eV, to 1.06 eV, which the shift makes 1.84 eV. It narrows r²SCAN's band gap by 0.02 eV, and the same change turns the 1.25 eV in HSE06 into 1.23 eV.", "Some polarisation reaches 1 per μm at 1.86 eV, and at 1.97 eV all of them do, a spread of 0.11 eV. By axis, it is first reached at 1.86 eV across c and 1.97 eV along c.", "Up to 9 eV, the mean ε₂, smoothed by 0.1 eV, has a peak of 9.8 at 4.2 eV.", "Light of 589 nm lies above the direct gap, so the index there is the real part of a complex one, which we haven't tested and which can change fast with the wavelength. The mean index doesn't rise from 656 nm to 486, where it is 3.64 and 3.51, so it has no Abbe number.", "Sunlight (AM1.5G) offers 38.4 mA/cm² above the band gap of 1.23 eV, of which a film 500 nm thick on a mirror, with no reflection at its front, absorbs 17.7 by direct transitions. With only the radiative loss of a perfect absorber with that gap, a film's efficiency would be 14.9%. With so indirect a gap a real film also absorbs with a phonon's help, as silicon does, and could be far more efficient.", "Without the coupling, by the same functional and shift, absorption would reach 1 per μm at 2.05 eV, which is 0.80 eV above its band gap of 1.25 eV; the spread between polarisations would be 0.30 eV; at 589 nm the absorption would be 2.0 per μm and the index 3.49; a film's efficiency would be 11.1%.", "The remaining notes are on the crystal's structure and ground state.", "In r²SCAN, a gap as narrow as this crystal's is often half the real one, or less."]}, "run_times": {"this_property": ["r²SCAN single point (16 atoms, 48 k-points): 7 s on 4 vCPUs (Intel Xeon).", "HSE06 single point with band energies (16 atoms, 64 k-points, bands at 1 k-point): 36 s on 16 vCPUs (Intel Xeon).", "r²SCAN+SOC single point with band energies (16 atoms, 72 k-points, with a search for the band edges over many further k-points): 9 s on 16 vCPUs (AMD EPYC).", "r²SCAN+SOC single point with independent-particle optics (16 atoms, 250 k-points, 6,750-point k-mesh for the optics, 290 bands): 8.8 min on 16 vCPUs (AMD EPYC).", "r²SCAN single point with independent-particle optics (16 atoms, 250 k-points, 6,750-point k-mesh for the optics, 145 bands): 55 s on 16 vCPUs (AMD EPYC).", "r²SCAN single point with independent-particle optics (16 atoms, 144 k-points, 36-point k-mesh for the optics, 145 bands, k·p interpolation between the k-points): 78 s on 4 vCPUs (Intel Xeon).", "Together these used 2.9 vCPU-hours."]}}